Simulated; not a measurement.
{"formula": "Sc6O2N", "space_group": "R-3", "property": "magnetic moments under pressure", "method": {"name": "r²SCAN, from cells of slightly less and more volume with the shape and atoms relaxed, at 0 K", "program": "dft", "known_error": "In our tests of r²SCAN on three strongly magnetic metals, the net moment's fall with pressure was within 12% of the measured one in two of them, but three times too small in YFe₂, and in 29 crystals whose d ln m/d ln V was 1 or more, another meta-GGA found no magnetic order in half, and typically differed by a factor of two in the rest."}, "caution": "The crystal's structure or ground state is in some doubt; see the notes after the results.", "structure": {"cell": {"a": 5.559, "c": 15.983}, "sites": [["Sc", "18f", 0.0098, 0.3555, 0.5837], ["O", "6c", 0, 0, 0.1726], ["N", "3a", 0, 0, 0]], "relaxed_in": "r²SCAN", "starting_structure": "a calculated one from the Alexandria database"}, "values": {"log_moment_slope_with_log_volume": -0.09, "hydrostatic_bulk_modulus_GPa": 108}, "ground_state": {"method": "r²SCAN", "program": "dft", "energy_above_hull_meV_per_atom": 101, "magnetic_order": "antiferromagnetic"}, "notes_on_the_results": {"notes": ["With 2% less and more volume (steps of 0.02 in ln V), and the shape and atoms relaxed, in the same magnetic order, the pressure changes by +2.25 and −2.08 GPa, which is a bulk modulus of 108 GPa. Each 1% of volume changes a by 0.35% and c by 0.31%.", "The integral of the spin density's size, which is 0.31 μB per atom, changes by +0.16% when squeezed and by −0.21% when stretched, so d ln m/d ln V is −0.09.", "The remaining notes are on the crystal's structure and ground state.", "Only some starts reach its moments, and DFT often gives such a metal moments that the real one lacks, so this one's may not be real."]}, "run_times": {"this_property": ["r²SCAN relaxation in a fixed cell, 5 runs (9 atoms, 9×9×9 k-mesh, spin-polarised): from 39 s (1 step) to 2.2 min (4 steps) on 16 vCPUs (Intel Xeon), summing to 6.4 min."]}}